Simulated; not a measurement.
{"series": "A molecule breaks one of a surface atom's bonds (the etchant: HX; the proton's relay: none; the surface: Si(100)-(2×1), with one X on each dimer atom; the site: 1; the bond: to *SiX (a dimer bond); the atom's end groups: X; the atom's bonds to the solid: 3; the reacting element: Ge)", "what_changes": "the halogen X", "about": "These values are gathered from the members' own records, and the series may have further members that aren't given here. A pair of members is compared in the methods that have both. The methods disagree on it if two put it in opposite orders, each by more than any stated margin, and it's otherwise too close to tell if one is within that margin. Signs are counted likewise. A percentage is null where the mean size is within the margin. Agreement between methods doesn't show that they're right.", "quantities": [{"quantity": "the barrier from the lowest earlier minimum on the surface to the saddle, in eV", "methods_and_checks": ["Plane-wave PAW DFT on slabs in the DFT code, with no zero-point terms. A learned potential proposed the structures, r²SCAN+rVV10 converged them, and any other method is a single point on those. Where 17 saddles from the same search were set against experiments, mostly for small molecules on silicon and metals, r²SCAN+rVV10's energy from the gas was off by 0.38 eV on average (70% of their mean size), and too low in 16. Against seven measured activation energies of eliminations from silanes, halodisilanes and germanes in the gas, r²SCAN+rVV10 with zero-point terms was off by 0.18 eV on average (8%), and missed our mark on the changes between like reactions (0.28 eV off, or about 100% of their mean size). On those molecules ωB97M-V (7%) and CCSD(T) (5%) met our marks. The highest step of one atom's removal didn't predict the measured activation energies of eight whole etches of Si and SiO₂, and missed our mark. Three of those, all by halogens or their atoms, had a stage for which no path to a stable product was found, and the other five were off by 0.8 eV on average (about 80%). RPBE has no dispersion term, so can put a state that dispersion binds, as it does a large adsorbed molecule, far too high. The methods' agreement is therefore also counted without it."], "members": [{"member": "F", "r²SCAN+rVV10": 1.73, "HSE06-D3(BJ)": 1.77, "rev-vdW-DF2": 1.59, "RPBE": 1.62, "ωB97M-V": 1.9}, {"member": "Cl", "note": "Its highest saddle adds the acid across the bond the other way round, and the H and the halogen then change places. ", "r²SCAN+rVV10": 1.73, "HSE06-D3(BJ)": 1.88, "rev-vdW-DF2": 1.63, "RPBE": 2.31, "ωB97M-V": 1.97}], "agreement": {"margin": 0.03, "all methods but RPBE": {"on_each_member's_sign": {"agree": 2, "disagree": 0}, "on_each_pair's_order": {"agree": 0, "disagree": 0, "too_close_to_tell": 1}}, "all methods": {"on_each_member's_sign": {"agree": 2, "disagree": 0}, "on_each_pair's_order": {"agree": 0, "disagree": 0, "too_close_to_tell": 1}}, "HSE06-D3(BJ) against r²SCAN+rVV10": {"on_each_member's_sign": {"agree": 2, "disagree": 0}, "on_each_pair's_order": {"agree": 0, "disagree": 0, "too_close_to_tell": 1}, "mean_difference": 0.095, "mean_absolute_difference_as_percent_of_the_mean_size": 5.5, "mean_absolute_difference_in_changes_between_members_as_percent_of_their_mean_size": null}, "rev-vdW-DF2 against r²SCAN+rVV10": {"on_each_member's_sign": {"agree": 2, "disagree": 0}, "on_each_pair's_order": {"agree": 0, "disagree": 0, "too_close_to_tell": 1}, "mean_difference": -0.12, "mean_absolute_difference_as_percent_of_the_mean_size": 6.9, "mean_absolute_difference_in_changes_between_members_as_percent_of_their_mean_size": null}, "ωB97M-V against r²SCAN+rVV10": {"on_each_member's_sign": {"agree": 2, "disagree": 0}, "on_each_pair's_order": {"agree": 0, "disagree": 0, "too_close_to_tell": 1}, "mean_difference": 0.205, "mean_absolute_difference_as_percent_of_the_mean_size": 11.8, "mean_absolute_difference_in_changes_between_members_as_percent_of_their_mean_size": null}, "RPBE against r²SCAN+rVV10": {"on_each_member's_sign": {"agree": 2, "disagree": 0}, "on_each_pair's_order": {"agree": 0, "disagree": 0, "too_close_to_tell": 1}, "mean_difference": 0.235, "mean_absolute_difference_as_percent_of_the_mean_size": 19.9, "mean_absolute_difference_in_changes_between_members_as_percent_of_their_mean_size": null}}}, {"quantity": "the largest rise on the whole way from the reactants to the products, any desorption included, in eV", "methods_and_checks": ["Plane-wave PAW DFT on slabs in the DFT code, with no zero-point terms. A learned potential proposed the structures, r²SCAN+rVV10 converged them, and any other method is a single point on those. Where 17 saddles from the same search were set against experiments, mostly for small molecules on silicon and metals, r²SCAN+rVV10's energy from the gas was off by 0.38 eV on average (70% of their mean size), and too low in 16. Against seven measured activation energies of eliminations from silanes, halodisilanes and germanes in the gas, r²SCAN+rVV10 with zero-point terms was off by 0.18 eV on average (8%), and missed our mark on the changes between like reactions (0.28 eV off, or about 100% of their mean size). On those molecules ωB97M-V (7%) and CCSD(T) (5%) met our marks. The highest step of one atom's removal didn't predict the measured activation energies of eight whole etches of Si and SiO₂, and missed our mark. Three of those, all by halogens or their atoms, had a stage for which no path to a stable product was found, and the other five were off by 0.8 eV on average (about 80%). RPBE has no dispersion term, so can put a state that dispersion binds, as it does a large adsorbed molecule, far too high. The methods' agreement is therefore also counted without it."], "members": [{"member": "F", "r²SCAN+rVV10": 1.73, "HSE06-D3(BJ)": 1.77, "rev-vdW-DF2": 1.59, "RPBE": 1.62, "ωB97M-V": 1.9}, {"member": "Cl", "note": "Its highest saddle adds the acid across the bond the other way round, and the H and the halogen then change places. ", "r²SCAN+rVV10": 1.73, "HSE06-D3(BJ)": 1.88, "rev-vdW-DF2": 1.63, "RPBE": 2.31, "ωB97M-V": 1.97}], "agreement": {"margin": 0.03, "all methods but RPBE": {"on_each_member's_sign": {"agree": 2, "disagree": 0}, "on_each_pair's_order": {"agree": 0, "disagree": 0, "too_close_to_tell": 1}}, "all methods": {"on_each_member's_sign": {"agree": 2, "disagree": 0}, "on_each_pair's_order": {"agree": 0, "disagree": 0, "too_close_to_tell": 1}}, "HSE06-D3(BJ) against r²SCAN+rVV10": {"on_each_member's_sign": {"agree": 2, "disagree": 0}, "on_each_pair's_order": {"agree": 0, "disagree": 0, "too_close_to_tell": 1}, "mean_difference": 0.095, "mean_absolute_difference_as_percent_of_the_mean_size": 5.5, "mean_absolute_difference_in_changes_between_members_as_percent_of_their_mean_size": null}, "rev-vdW-DF2 against r²SCAN+rVV10": {"on_each_member's_sign": {"agree": 2, "disagree": 0}, "on_each_pair's_order": {"agree": 0, "disagree": 0, "too_close_to_tell": 1}, "mean_difference": -0.12, "mean_absolute_difference_as_percent_of_the_mean_size": 6.9, "mean_absolute_difference_in_changes_between_members_as_percent_of_their_mean_size": null}, "ωB97M-V against r²SCAN+rVV10": {"on_each_member's_sign": {"agree": 2, "disagree": 0}, "on_each_pair's_order": {"agree": 0, "disagree": 0, "too_close_to_tell": 1}, "mean_difference": 0.205, "mean_absolute_difference_as_percent_of_the_mean_size": 11.8, "mean_absolute_difference_in_changes_between_members_as_percent_of_their_mean_size": null}, "RPBE against r²SCAN+rVV10": {"on_each_member's_sign": {"agree": 2, "disagree": 0}, "on_each_pair's_order": {"agree": 0, "disagree": 0, "too_close_to_tell": 1}, "mean_difference": 0.235, "mean_absolute_difference_as_percent_of_the_mean_size": 19.9, "mean_absolute_difference_in_changes_between_members_as_percent_of_their_mean_size": null}}}, {"quantity": "the saddle's energy from the gas, in eV", "methods_and_checks": ["Plane-wave PAW DFT on slabs in the DFT code, with no zero-point terms. A learned potential proposed the structures, r²SCAN+rVV10 converged them, and any other method is a single point on those. Where 17 saddles from the same search were set against experiments, mostly for small molecules on silicon and metals, r²SCAN+rVV10's energy from the gas was off by 0.38 eV on average (70% of their mean size), and too low in 16. Against seven measured activation energies of eliminations from silanes, halodisilanes and germanes in the gas, r²SCAN+rVV10 with zero-point terms was off by 0.18 eV on average (8%), and missed our mark on the changes between like reactions (0.28 eV off, or about 100% of their mean size). On those molecules ωB97M-V (7%) and CCSD(T) (5%) met our marks. The highest step of one atom's removal didn't predict the measured activation energies of eight whole etches of Si and SiO₂, and missed our mark. Three of those, all by halogens or their atoms, had a stage for which no path to a stable product was found, and the other five were off by 0.8 eV on average (about 80%). RPBE has no dispersion term, so can put a state that dispersion binds, as it does a large adsorbed molecule, far too high. The methods' agreement is therefore also counted without it."], "members": [{"member": "F", "r²SCAN+rVV10": 1.15, "HSE06-D3(BJ)": 1.3, "rev-vdW-DF2": 1.09, "RPBE": 1.49, "ωB97M-V": 1.34}, {"member": "Cl", "note": "Its highest saddle adds the acid across the bond the other way round, and the H and the halogen then change places. ", "r²SCAN+rVV10": 1.55, "HSE06-D3(BJ)": 1.69, "rev-vdW-DF2": 1.46, "RPBE": 2.34, "ωB97M-V": 1.79}], "agreement": {"margin": 0.03, "all methods but RPBE": {"on_each_member's_sign": {"agree": 2, "disagree": 0}, "on_each_pair's_order": {"agree": 1, "disagree": 0}}, "all methods": {"on_each_member's_sign": {"agree": 2, "disagree": 0}, "on_each_pair's_order": {"agree": 1, "disagree": 0}}, "HSE06-D3(BJ) against r²SCAN+rVV10": {"on_each_member's_sign": {"agree": 2, "disagree": 0}, "on_each_pair's_order": {"agree": 1, "disagree": 0}, "mean_difference": 0.145, "mean_absolute_difference_as_percent_of_the_mean_size": 10.7, "mean_absolute_difference_in_changes_between_members_as_percent_of_their_mean_size": 2.5}, "rev-vdW-DF2 against r²SCAN+rVV10": {"on_each_member's_sign": {"agree": 2, "disagree": 0}, "on_each_pair's_order": {"agree": 1, "disagree": 0}, "mean_difference": -0.075, "mean_absolute_difference_as_percent_of_the_mean_size": 5.6, "mean_absolute_difference_in_changes_between_members_as_percent_of_their_mean_size": 7.5}, "ωB97M-V against r²SCAN+rVV10": {"on_each_member's_sign": {"agree": 2, "disagree": 0}, "on_each_pair's_order": {"agree": 1, "disagree": 0}, "mean_difference": 0.215, "mean_absolute_difference_as_percent_of_the_mean_size": 15.9, "mean_absolute_difference_in_changes_between_members_as_percent_of_their_mean_size": 12.5}, "RPBE against r²SCAN+rVV10": {"on_each_member's_sign": {"agree": 2, "disagree": 0}, "on_each_pair's_order": {"agree": 1, "disagree": 0}, "mean_difference": 0.565, "mean_absolute_difference_as_percent_of_the_mean_size": 41.9, "mean_absolute_difference_in_changes_between_members_as_percent_of_their_mean_size": 112.5}}}, {"quantity": "the adsorption energy, in eV", "methods_and_checks": ["Plane-wave PAW DFT on slabs in the DFT code, with no zero-point terms. A learned potential proposed the structures, r²SCAN+rVV10 converged them, and any other method is a single point on those. Where 17 saddles from the same search were set against experiments, mostly for small molecules on silicon and metals, r²SCAN+rVV10's energy from the gas was off by 0.38 eV on average (70% of their mean size), and too low in 16. Against seven measured activation energies of eliminations from silanes, halodisilanes and germanes in the gas, r²SCAN+rVV10 with zero-point terms was off by 0.18 eV on average (8%), and missed our mark on the changes between like reactions (0.28 eV off, or about 100% of their mean size). On those molecules ωB97M-V (7%) and CCSD(T) (5%) met our marks. The highest step of one atom's removal didn't predict the measured activation energies of eight whole etches of Si and SiO₂, and missed our mark. Three of those, all by halogens or their atoms, had a stage for which no path to a stable product was found, and the other five were off by 0.8 eV on average (about 80%). RPBE has no dispersion term, so can put a state that dispersion binds, as it does a large adsorbed molecule, far too high. The methods' agreement is therefore also counted without it."], "members": [{"member": "F", "r²SCAN+rVV10": -0.58, "HSE06-D3(BJ)": -0.46, "rev-vdW-DF2": -0.5, "RPBE": -0.13, "ωB97M-V": -0.56}, {"member": "Cl", "r²SCAN+rVV10": -0.18, "HSE06-D3(BJ)": -0.2, "rev-vdW-DF2": -0.17, "RPBE": 0.03, "ωB97M-V": -0.17}], "agreement": {"margin": 0.03, "all methods but RPBE": {"on_each_member's_sign": {"agree": 2, "disagree": 0}, "on_each_pair's_order": {"agree": 1, "disagree": 0}}, "all methods": {"on_each_member's_sign": {"agree": 1, "disagree": 0, "too_close_to_tell": 1}, "on_each_pair's_order": {"agree": 1, "disagree": 0}}, "HSE06-D3(BJ) against r²SCAN+rVV10": {"on_each_member's_sign": {"agree": 2, "disagree": 0}, "on_each_pair's_order": {"agree": 1, "disagree": 0}, "mean_difference": 0.05, "mean_absolute_difference_as_percent_of_the_mean_size": 18.4, "mean_absolute_difference_in_changes_between_members_as_percent_of_their_mean_size": 35.0}, "rev-vdW-DF2 against r²SCAN+rVV10": {"on_each_member's_sign": {"agree": 2, "disagree": 0}, "on_each_pair's_order": {"agree": 1, "disagree": 0}, "mean_difference": 0.045, "mean_absolute_difference_as_percent_of_the_mean_size": 11.8, "mean_absolute_difference_in_changes_between_members_as_percent_of_their_mean_size": 17.5}, "ωB97M-V against r²SCAN+rVV10": {"on_each_member's_sign": {"agree": 2, "disagree": 0}, "on_each_pair's_order": {"agree": 1, "disagree": 0}, "mean_difference": 0.015, "mean_absolute_difference_as_percent_of_the_mean_size": 3.9, "mean_absolute_difference_in_changes_between_members_as_percent_of_their_mean_size": 2.5}, "RPBE against r²SCAN+rVV10": {"on_each_member's_sign": {"agree": 1, "disagree": 0, "too_close_to_tell": 1}, "on_each_pair's_order": {"agree": 1, "disagree": 0}, "mean_difference": 0.33, "mean_absolute_difference_as_percent_of_the_mean_size": 86.8, "mean_absolute_difference_in_changes_between_members_as_percent_of_their_mean_size": 60.0}}}, {"quantity": "the reaction energy, in eV", "methods_and_checks": ["Plane-wave PAW DFT on slabs in the DFT code, with no zero-point terms. A learned potential proposed the structures, r²SCAN+rVV10 converged them, and any other method is a single point on those. Where 17 saddles from the same search were set against experiments, mostly for small molecules on silicon and metals, r²SCAN+rVV10's energy from the gas was off by 0.38 eV on average (70% of their mean size), and too low in 16. Against seven measured activation energies of eliminations from silanes, halodisilanes and germanes in the gas, r²SCAN+rVV10 with zero-point terms was off by 0.18 eV on average (8%), and missed our mark on the changes between like reactions (0.28 eV off, or about 100% of their mean size). On those molecules ωB97M-V (7%) and CCSD(T) (5%) met our marks. The highest step of one atom's removal didn't predict the measured activation energies of eight whole etches of Si and SiO₂, and missed our mark. Three of those, all by halogens or their atoms, had a stage for which no path to a stable product was found, and the other five were off by 0.8 eV on average (about 80%). RPBE has no dispersion term, so can put a state that dispersion binds, as it does a large adsorbed molecule, far too high. The methods' agreement is therefore also counted without it."], "members": [{"member": "F", "r²SCAN+rVV10": -0.81, "HSE06-D3(BJ)": -0.54, "rev-vdW-DF2": -0.63, "RPBE": -0.11, "ωB97M-V": -0.82}, {"member": "Cl", "note": "It's to the lowest product found. The path's own is +0.27 eV in r²SCAN+rVV10. ", "r²SCAN+rVV10": 0.03, "HSE06-D3(BJ)": 0.04, "rev-vdW-DF2": 0.1, "RPBE": 1.05, "ωB97M-V": -0.1}], "agreement": {"margin": 0.03, "all methods but RPBE": {"on_each_member's_sign": {"agree": 1, "disagree": 1}, "on_each_pair's_order": {"agree": 1, "disagree": 0}}, "all methods": {"on_each_member's_sign": {"agree": 1, "disagree": 1}, "on_each_pair's_order": {"agree": 1, "disagree": 0}}, "HSE06-D3(BJ) against r²SCAN+rVV10": {"on_each_member's_sign": {"agree": 1, "disagree": 0, "too_close_to_tell": 1}, "on_each_pair's_order": {"agree": 1, "disagree": 0}, "mean_difference": 0.14, "mean_absolute_difference_as_percent_of_the_mean_size": 33.3, "mean_absolute_difference_in_changes_between_members_as_percent_of_their_mean_size": 31.0}, "rev-vdW-DF2 against r²SCAN+rVV10": {"on_each_member's_sign": {"agree": 1, "disagree": 0, "too_close_to_tell": 1}, "on_each_pair's_order": {"agree": 1, "disagree": 0}, "mean_difference": 0.125, "mean_absolute_difference_as_percent_of_the_mean_size": 29.8, "mean_absolute_difference_in_changes_between_members_as_percent_of_their_mean_size": 13.1}, "ωB97M-V against r²SCAN+rVV10": {"on_each_member's_sign": {"agree": 1, "disagree": 0, "too_close_to_tell": 1}, "on_each_pair's_order": {"agree": 1, "disagree": 0}, "mean_difference": -0.07, "mean_absolute_difference_as_percent_of_the_mean_size": 16.7, "mean_absolute_difference_in_changes_between_members_as_percent_of_their_mean_size": 14.3}, "RPBE against r²SCAN+rVV10": {"on_each_member's_sign": {"agree": 1, "disagree": 0, "too_close_to_tell": 1}, "on_each_pair's_order": {"agree": 1, "disagree": 0}, "mean_difference": 0.86, "mean_absolute_difference_as_percent_of_the_mean_size": 204.8, "mean_absolute_difference_in_changes_between_members_as_percent_of_their_mean_size": 38.1}}}]}